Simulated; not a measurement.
{"formula": "FeF6", "space_group": "C2/c", "property": "a calculation that gave no result", "of": {"calculation": "magnetocrystalline anisotropy", "settings": {"functional": "r2SCAN", "self-consistent": false}}, "method": {"name": "magnetocrystalline anisotropy, for the crystal as relaxed in r²SCAN+U+rVV10 (U = 2.5 eV on Fe)", "program": "dft"}, "notes": ["The remaining notes are on the crystal's structure and ground state.", "In our tests on five chlorides and bromides, the gap in r²SCAN with a U was up to 1.5 eV too narrow. We have tested no fluoride, whose gap may be several eV too narrow.", "r²SCAN+U+rVV10 can choose the wrong magnetic order, or give one to a crystal that really has none."], "caution": "The crystal's structure or ground state is in some doubt; see the notes after the results.", "structure": {"cell": {"a": 2.997, "b": 9.318, "c": 13.974, "beta": 102.87}, "sites": [["Fe", "4c", 0.25, 0.25, 0], ["F", "8f", 0.0478, 0.0457, 0.7033], ["F", "8f", 0.2382, 0.372, 0.4635], ["F", "8f", 0.1286, 0.3248, 0.8855]], "relaxed_in": "r²SCAN+U+rVV10 (U = 2.5 eV on Fe)", "starting_structure": "a calculated one from the Materials Project"}, "ground_state": {"method": "r²SCAN+U+rVV10", "program": "dft", "energy_above_hull_meV_per_atom": 59, "magnetic_order": "ferromagnetic", "kind_of_order_is_decided_in_this_method": false}, "notes_on_the_results": {"notes": ["The anisotropy is not settled, since second variation comes out unstable, and self-consistent runs alone aren't made for an order of so low a symmetry. The finest k-mesh has 54 points, with a smearing of 0.05 eV. An unstable response may be the method's fault, or the calculated collinear order may be no minimum.", "The remaining notes are on the crystal's structure and ground state.", "The magnetic order is undecided, since the lowest states are too close to rank with confidence."]}, "run_times": {"this_calculation": ["r²SCAN single point with force-theorem magnetic anisotropy, stopped by an error, 3 runs (14 atoms, 54 k-points, spin-polarised): 23 to 39 s each on 16 vCPUs (AMD EPYC), summing to 85 s.", "r²SCAN single point (14 atoms, 54 k-points, spin-polarised): 33 s on 4 vCPUs (AMD EPYC).", "pymatgen, Ewald sums of magnetic dipoles: 1 s on 4 vCPUs (AMD EPYC).", "Together these used 25 vCPU-minutes."]}}